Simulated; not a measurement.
{"formula": "Ba(PF6)F", "space_group": "P-1", "property": "point defect", "of": {"defect": "Ba vacancy"}, "method": {"name": "r²SCAN supercell at one k-point, searched from several starting structures in PBEsol, corrected for its size, and set against HSE06's band edges", "program": "VASP 6.6.1, with our DFT code for the band edges and the permittivity, and pydefect 0.10.1 for the correction"}, "notes": ["Charges from +2 to −2 were calculated, in a supercell of 90 atoms whose images lie 10.7 Å apart. There, at one mean-value k-point, away from Γ, VASP relaxed 53 defect structures with PBEsol, and then, with r²SCAN, the best at each charge that the defect held. A relaxation stops, often at its first step in the second functional, once it is predicted to gain under 4 meV more in the first or 8 meV in the second, and that gain is counted. One that runs out of steps may have up to 50 meV left. The size correction (after Kumagai and Oba) uses a static permittivity of 6.5 to 7.9 by axis.", "Only the nearest neighbours are listed, so longer bonds may be left out.", "The remaining notes are on the crystal's structure and ground state.", "The gap of a halide in r²SCAN is typically 25 to 35% too narrow, by our tests."], "caution": "Some of these results are doubtful; see the notes after them.", "values": {"stable_charges": null, "transition_levels": null, "formation_energy_with_fermi_level_at_valence_band_top_eV": null, "formation_energy_with_fermi_level_in_mid_gap_eV": null}, "structure": {"cell": {"a": 4.705, "b": 7.306, "c": 7.516, "alpha": 106.23, "beta": 102.12, "gamma": 90.3}, "sites": [["Ba", "2i", 0.1691, 0.3317, 0.2772], ["P", "2i", 0.3576, 0.1907, 0.7951], ["F", "2i", 0.1096, 0.0691, 0.8459], ["F", "2i", 0.1492, 0.1808, 0.5941], ["F", "2i", 0.2149, 0.386, 0.8942], ["F", "2i", 0.2837, 0.5905, 0.5946], ["F", "2i", 0.3951, 0.6865, 0.2478], ["F", "2i", 0.4367, 0.7954, 0.9973], ["F", "2i", 0.5048, 0.0045, 0.2964]], "relaxed_in": "r²SCAN", "starting_structure": "a guess, made by putting other elements into another crystal's structure, and relaxing or resizing it with learned potentials"}, "ground_state": {"method": "r²SCAN", "program": "our DFT code", "energy_above_hull_meV_per_atom": 0, "magnetic_order": "none"}, "notes_on_the_results": {"notes": ["The band edges are HSE06's, by our DFT code, 8.7 eV apart. Aligned by the mean electrostatic potential, HSE06's valence-band top lies 1.01 eV below r²SCAN's, and its conduction-band bottom 0.45 eV above r²SCAN's, whose gap is 7.22 eV with the supercell's settings. Unless it is said below, a deep level stays put while those edges move, so its depth changes by that edge's shift.", "The defect's levels aren't settled, since at a charge of +2, +1 and 0 a run didn't finish or didn't settle.", "The study goes on without counting those runs of the defect, so none of the numbers below is settled. That leaves no calculated state at a charge of +2 and +1, though one there may be stable. It may lie far lower, so any formation energy below may be far too high, and any charge beyond those that were calculated is a guess. As the Fermi level rises through the gap, the defect's charge goes from 0 to −1, then −2. (0/−1) isn't settled: it comes out 0.61 eV above the valence-band top and 8.07 eV below the conduction-band bottom, but would move towards the trapped hole's level by as much as that one is too deep. The crossing (0/−2) doesn't depend on that, and lies 2.12 eV above the valence-band top. (−1/−2) lies 3.63 eV above the valence-band top and 5.06 eV below the conduction-band bottom: its hole traps itself on a single F (one with 2 Ba neighbours). That comes from the closed shell's own orbital, counted from the band edge, which avoids the self-interaction that spreads such a carrier. This level moves with that edge, so HSE06's shift is no part of its depth.", "At a charge of −2, its 9 nearest F (at first 2.52 to 3.06 Å away) move by up to 0.3 Å outwards. At a charge of 0, one F atom nearby moves 1.4 Å, and then has 1 F at 1.64 Å, while one other F atom moves 1.4 Å towards the site. At a charge of −1 the defect has the trapped hole. 74% of its orbital is on one F, with 24% on another F nearby. The first F's 2 bonds to Ba, of 2.42 Å, lengthen by 0.23 Å. The angle between those two bonds opens from 118° to 132°.", "Formation energy, not settled: −1.87 eV with the Fermi level in mid-gap (2.57 eV at the valence-band top and −10.55 eV at the conduction-band bottom), under the conditions of growth that favour the defect most, with a chemical potential, counted from the element at 0 K, of −10.99 eV for Ba, in equilibrium with F₂ gas at 1000 K and 1 bar and solid Ba(PF₆)₂ (structure by analogy). Under the conditions that favour it least, it costs 5.47 eV more. Where the energy is below zero, the defect would form until it had moved the Fermi level.", "At a charge of −1 the defect can capture an electron from the conduction-band bottom, which frees 5.06 eV. Its luminescence isn't settled, since its levels aren't, so these numbers are only for information. The atoms then move, by 6.8 amu^½ Å in mass-weighted distance, and give 2.42 eV to phonons, so the emission peaks at 2.64 eV. Of that relaxation, 0.54 eV is the correction for the cell's size, mostly for the ions' polarisation beyond it. The motion and its forces are only those within the cell. By the forces that set off that motion, the phonons' mean energy is 43 meV, and so the Huang–Rhys factor is 57. That makes the band 0.76 eV wide at half its height in the cold, and 0.92 eV at 300 K. The two states' parabolas cross 0.72 eV up, which is the classical barrier to capture without light. Any error in HSE06's gap passes into these energies.", "At a charge of +2, +1 and 0 at least one starting structure didn't settle, or rearranged the whole cell, and is left out. At a charge of 0 or above, the vacancy's holes can bond the anions around it in many ways. So further starting structures brought those anions together, or moved one towards the empty site. The most promising new structures, if any, were also relaxed in r²SCAN, and count where it finds them clearly lower. A still lower one isn't ruled out."], "on_the_method": {"known_error": "This sort of defect wasn't checked systematically, but donors' levels deeper than 0.1 eV were 0.4 eV from measured ones on average, and anion vacancies' 0.6 eV; formation energies were 0.5 eV off for Schottky and Frenkel pairs, nearly all in halides, and a like calculation of neutral oxygen vacancies was 0.8 eV off."}}, "run_times": {"this_property": ["Our DFT code, r²SCAN single point (18 atoms, 45 k-points): 16 s on 4 vCPUs (Intel Xeon).", "Our DFT code, HSE06 single point (18 atoms, 24 k-points): 69 s on 16 vCPUs (Intel Xeon).", "Our DFT code, r²SCAN single point with band energies (18 atoms, 96 k-points, bands at 4 k-points): 17 s on 16 vCPUs (Intel Xeon).", "Our DFT code, r²SCAN DFPT Γ-point phonons, permittivity and Born charges with their ground state (18 atoms, 45 k-points, further k-points of its own for the field's response): 32 s on 16 vCPUs (AMD EPYC).", "pydefect, finite-size charge corrections, 18 runs: 2 to 4 s each on 4 vCPUs, summing to 45 s.", "Its runs, timed or not, include those on the perfect crystal, and any on an element, but not those behind its hull of competing phases."]}}